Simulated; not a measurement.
{"series": "Guests making the same hops into vacancies of amorphous Ru₇₂B₂₈, in which only the guest changes", "guest": "B", "host": "amorphous Ru₇₂B₂₈", "what": "One B atom on a site of Ru, hopping into a vacancy of that site's element beside it. A real glass needn't diffuse by vacancies, which can close up, above all when it's warm.", "method": "Plane-wave PAW DFT in our DFT code, in neutral cells at the host's own lattice, with a Gaussian smearing of 0.1 eV and no vibrational terms. r²SCAN relaxed the atoms to about 0.025 eV/Å, and ran climbing-image elastic bands to 0.06, at the one k-point (¼, ¼, ¼) and without the program's default test that a top has only one unstable direction. Its energies are single points with a search for lower electronic states, on a shifted 2×2×2 mesh, with a smooth cutoff centred on 510 eV, and are extrapolated to no smearing. PBEsol and RPBE have the same structures, scaled to the host's volume in that functional, with no relaxation or search of their own, so a very low barrier can come out negative. They start from r²SCAN's state, or for a foreign guest from V to Ni afresh, with a moment on it.", "search": "The learned potential PET-MAD-S 1.6 tried 24 random vacancies, each with up to three of its nearest like atoms. 24 stayed open at both ends of a hop with a barrier, and each took its easiest such hop. r²SCAN ran 12 of them for the host's own atom, and these are among those that it confirmed. So they aren't a fair sample of all its sites, and probably favour that atom over a guest. A guest starts from that atom's band. The potential also relaxed three bowed paths for it, and r²SCAN ran the lowest that went another way, if that was about as low. Other neighbours' hops, and the vacancy's way back round the guest, weren't tried.", "definitions": "The substitution energy is that of exchanging a host atom for the guest, with both elements as reservoirs. It and the binding count from any lower state to which the host relaxed once its atom was put back (host_settled_by_eV). A vacancy's formation energy is against its own element too. The binding is positive where the guest makes the vacancy cheaper to form. The barrier is the path's top over its start. The activation over the host's own atom is the guest's barrier, less that atom's on the same hop and less the binding. An element's reference is its crystal, relaxed in each functional: α-rhombohedral B; hexagonal close-packed Ru. A rate is (kT/h) exp(−barrier/kT), with that prefactor assumed, for a guest that is already at the start. It ignores the hop back, and so is no rate of diffusion. Neighbours lie within 0.45 Å of the sum of the two covalent radii. Charges and volumes are Bader's, and are null where the program warned of unstable basins at or beside the guest, and for Be, whose charges proved erratic. Moments are Hirshfeld's, and in a host that is otherwise no magnet a small one on the cell alone may be an artefact. atoms_near lists those within 3.6 Å of the guest, by their x, y and z from it in Å. band is at the one k-point, and gives each image's distance of the guest from its start in Å, and its energy in eV. Of the other bands, an unfinished one was usually stopped as too high, so its top is no saddle, and one to no well ends under 0.05 eV below its top. band's_warnings are the program's own codes. estimated_change_at_a_relaxed_volume_eV comes from the pressures and the bulk modulus, and isn't included in any value.", "lab_check": "This missed its check. In 16 cases in Pd–Cu–Si and Fe–Ni–B glasses, changes between guests in the main method's mean activation over the host's own atom were set against those in measured activation energies of diffusion (as tabulated by Faupel et al., Rev. Mod. Phys., 2003). They were off by a mean of 0.92 eV, or 105% of their measured size, and 20 of the 45 over 0.3 eV had the right sign. No barrier, binding, substitution energy or vacancy's energy was checked by itself.", "known_errors": "Sites differ, and one guest's barriers in one host scatter by a median 60% of their mean. A missed path leaves a barrier too high. Twice as many bowed paths from another seed moved 48 barriers by a mean of 0.000 eV (0.0% of their mean size). Going from the one k-point to the mesh moved 1309 barriers of voids and vacancies by a mean of 0.05 eV (5% of their mean size), and a 3×3×3 mesh then moved 16 voids' barriers by a mean of 0.02 eV (1% of their mean size). VASP's r²SCAN, on the same structures, differed from 23 barriers by a mean of 0.005 eV (0.5% of their mean size). The test of a top's order left 13 voids' barriers unchanged, 12 of them in metallic glasses. Three more, in trial cells of nitrides, gave no comparison, as the repeat found a lower start. No larger cell was tried.", "the_host": {"cells": "3 periodic cells with no surface, chosen from four or five for a low energy and no strong Bragg peak, though so small a cell can be partly ordered or demixed. Learned potentials quenched them from the melt (NEP89, under 1 GPa, at about 10, 40 and 600 K/ps). The learned PET-MAD-S 1.6 annealed each briefly and kept whichever of 270 or more local disturbances, swaps of unlike atoms among them, lowered it, and r²SCAN relaxed it to about zero stress. Such a glass can still settle further, and a deposited film can be more porous, less pure or crystalline.", "atoms_in_a_cell": {"B": 30, "Ru": 78}, "in_r²SCAN_without_spin": {"density_g_cm3": 10.73, "one_cell's_rough_bulk_modulus_GPa": 310, "states_at_the_Fermi_level_per_eV_and_atom": 0.76, "mean_Bader_charges_e": {"B": -0.12, "Ru": 0.05}}}, "over_the_hops": {"on_Ru_sites": {"substitution_energy_eV": {"count": 4, "mean": {"r²SCAN": 0.53, "PBEsol": 0.55, "RPBE": 0.48}, "r²SCAN's_range": [0.08, 1.42], "r²SCAN's_standard_error": 0.3, "methods'_agreement_beyond_0.05_eV": {"on_each_member's_sign": {"agree": 4, "disagree": 0}, "on_each_pair's_order": {"agree": 5, "disagree": 0, "too_close_to_tell": 1}}}, "binding_to_the_vacancy_eV": {"count": 2, "mean": {"r²SCAN": 0.13, "PBEsol": 0.05, "RPBE": 0.04}, "r²SCAN's_range": [-0.15, 0.41], "r²SCAN's_standard_error": 0.28, "methods'_agreement_beyond_0.05_eV": {"on_each_member's_sign": {"agree": 2, "disagree": 0}, "on_each_pair's_order": {"agree": 1, "disagree": 0}}}, "barrier_eV": {"count": 3, "mean": {"r²SCAN": 1.02, "PBEsol": 0.97, "RPBE": 0.95}, "r²SCAN's_range": [0.7, 1.52], "r²SCAN's_standard_error": 0.25, "methods'_agreement_beyond_0.05_eV": {"on_each_member's_sign": {"agree": 3, "disagree": 0}, "on_each_pair's_order": {"agree": 3, "disagree": 0}}}, "activation_over_the_host's_own_atom_eV": {"count": 2, "mean": {"r²SCAN": 0.51, "PBEsol": 0.62, "RPBE": 0.61}, "r²SCAN's_range": [0.47, 0.55], "r²SCAN's_standard_error": 0.04, "methods'_agreement_beyond_0.05_eV": {"on_each_member's_sign": {"agree": 2, "disagree": 0}, "on_each_pair's_order": {"agree": 0, "disagree": 1}}}}}, "hops": [{"hop": 1, "cell": 1, "between_sites_of": "Ru", "doubts": ["Some of these results are doubtful; see the notes after them."], "barrier_eV": {"r²SCAN": 0.84, "PBEsol": 0.9, "RPBE": 0.85}, "end_over_start_eV": {"r²SCAN": 0.48, "PBEsol": 0.56, "RPBE": 0.47}, "substitution_energy_eV": {"r²SCAN": 0.25, "PBEsol": 0.17, "RPBE": 0.25}, "binding_to_the_vacancy_eV": {"r²SCAN": -0.15, "PBEsol": -0.31, "RPBE": -0.25}, "activation_over_the_host's_own_atom_eV": {"r²SCAN": 0.47, "PBEsol": 0.8, "RPBE": 0.65}, "barrier_of_the_host's_own_atom_eV": {"r²SCAN": 0.53, "PBEsol": 0.41, "RPBE": 0.45}, "vacancy's_formation_energy_with_no_guest_eV": {"r²SCAN": 1.32, "PBEsol": 1.59, "RPBE": 1.26}, "log10_of_the_hop's_rate_per_s": {"100 °C": {"r²SCAN": 1.5, "PBEsol": 0.8, "RPBE": 1.5, "spread": 0.7}, "400 °C": {"r²SCAN": 6.8, "PBEsol": 6.4, "RPBE": 6.8, "spread": 0.4}}, "in_r²SCAN": {"with_no_vacancy": {"distance_from_the_site_Å": 0.7, "neighbours": {"B": {"count": 2, "shortest_Å": 1.91, "mean_Å": 1.95}, "Ru": {"count": 6, "shortest_Å": 2.11, "mean_Å": 2.31}}, "charge_e": -0.02, "volume_Å³": 6.9, "moment_μB": 0.0}, "at_the_start": {"neighbours": {"B": {"count": 1, "shortest_Å": 1.94, "mean_Å": 1.94}, "Ru": {"count": 6, "shortest_Å": 2.17, "mean_Å": 2.29}}, "charge_e": -0.03, "volume_Å³": 8.6, "moment_μB": 0.0, "atoms_near": "B -0.41 1.73 -0.78; Ru -0.67 -1.98 -0.58; Ru -2.01 0.29 -0.84; Ru 1.67 1.44 -0.06; Ru -0.86 1.52 1.37; Ru 0.63 0.54 -2.26; Ru -1.12 -1.12 2.00; B 1.83 0.51 1.73; B 0.27 -2.88 1.01; Ru 0.57 0.42 3.43; Ru 1.01 -2.19 -2.54"}, "at_the_top": {"neighbours": {"Ru": {"count": 5, "shortest_Å": 2.04, "mean_Å": 2.32}}, "charge_e": -0.01, "volume_Å³": 10.4, "moment_μB": 0.0, "atoms_near": "Ru -0.80 1.25 -1.39; Ru 0.29 1.96 0.92; Ru -0.37 -1.50 -1.54; Ru -2.06 -1.45 0.44; Ru 2.11 1.35 -0.81; B -1.79 2.21 0.28; Ru 2.00 -0.86 -2.00; B 0.39 1.11 2.75; Ru 0.29 -2.94 0.52; B -1.09 -2.40 2.01; B 0.83 2.04 -2.59; Ru 2.63 1.30 1.77; B 2.54 -2.28 -0.43; Ru -2.57 -0.41 -2.32; Ru -3.38 0.86 0.19"}, "moving_most_across_the_top": "the guest", "at_the_end": {"neighbours": {"Ru": {"count": 5, "shortest_Å": 2.04, "mean_Å": 2.2}}, "charge_e": -0.01, "volume_Å³": 9.7, "moment_μB": 0.0}, "jump_Å": 2.54, "neighbours_left_behind": 5, "other_atoms_that_moved_over_1_Å": [], "band": [[0.0, 0.0], [0.1, 0.05], [0.3, 0.13], [0.7, 0.3], [1.1, 0.48], [1.5, 0.65], [1.8, 0.8], [2.1, 0.69], [2.4, 0.52], [2.5, 0.47]], "other_bands'_tops_eV": ["0.80"], "moved_with_spin": false, "rise_in_the_cell's_pressure_from_start_to_top_GPa": 0.28, "estimated_change_at_a_relaxed_volume_eV": {"barrier": 0.01}}, "notes_on_the_results": {"doubts": ["At the end, the guest lies over 1 Å from its place in the hop of the host's own atom."]}}, {"hop": 2, "cell": 1, "between_sites_of": "Ru", "barrier_eV": {"r²SCAN": 1.52, "PBEsol": 1.41, "RPBE": 1.36}, "end_over_start_eV": {"r²SCAN": 1.27, "PBEsol": 1.2, "RPBE": 1.13}, "substitution_energy_eV": {"r²SCAN": 0.35, "PBEsol": 0.46, "RPBE": 0.31}, "binding_to_the_vacancy_eV": {"r²SCAN": 0.41, "PBEsol": 0.4, "RPBE": 0.33}, "activation_over_the_host's_own_atom_eV": {"r²SCAN": 0.55, "PBEsol": 0.44, "RPBE": 0.56}, "barrier_of_the_host's_own_atom_eV": {"r²SCAN": 0.56, "PBEsol": 0.57, "RPBE": 0.46}, "vacancy's_formation_energy_with_no_guest_eV": {"r²SCAN": 1.85, "PBEsol": 2.08, "RPBE": 1.79}, "log10_of_the_hop's_rate_per_s": {"100 °C": {"r²SCAN": -7.7, "PBEsol": -6.2, "RPBE": -5.4, "spread": 2.3}, "400 °C": {"r²SCAN": 1.7, "PBEsol": 2.6, "RPBE": 3.0, "spread": 1.3}}, "in_r²SCAN": {"with_no_vacancy": {"distance_from_the_site_Å": 0.7, "neighbours": {"Ru": {"count": 5, "shortest_Å": 2.11, "mean_Å": 2.18}}, "charge_e": -0.02, "volume_Å³": 8.0, "moment_μB": 0.0}, "at_the_start": {"neighbours": {"Ru": {"count": 7, "shortest_Å": 2.15, "mean_Å": 2.29}}, "charge_e": -0.17, "volume_Å³": 8.2, "moment_μB": 0.0}, "at_the_top": {"neighbours": {"B": {"count": 3, "shortest_Å": 1.98, "mean_Å": 2.06}, "Ru": {"count": 3, "shortest_Å": 2.07, "mean_Å": 2.12}}, "charge_e": 0.11, "volume_Å³": 7.7, "moment_μB": 0.0, "atoms_near": "B 1.38 0.64 -1.28; Ru 0.64 1.89 0.52; B -2.05 -0.05 -0.33; B 0.50 -2.03 0.36; Ru -0.86 -1.62 -1.07; Ru -0.77 1.11 -1.70; B 1.77 0.83 1.92; Ru 1.87 -1.35 -1.61; Ru -2.08 -1.49 1.37; Ru -0.66 0.43 2.89; Ru 2.40 -1.38 1.23; B -2.68 1.52 -0.79; Ru 3.08 0.98 -0.07; Ru 0.20 -2.19 2.45; B 1.58 -0.59 2.94; B -1.17 -0.54 -3.18"}, "moving_most_across_the_top": "the guest", "at_the_end": {"neighbours": {"B": {"count": 2, "shortest_Å": 1.81, "mean_Å": 1.88}, "Ru": {"count": 6, "shortest_Å": 2.23, "mean_Å": 2.36}}, "charge_e": 0.03, "volume_Å³": 7.5, "moment_μB": 0.0}, "jump_Å": 3.43, "neighbours_left_behind": 6, "other_atoms_that_moved_over_1_Å": [], "band": [[0.0, 0.0], [0.5, 0.32], [0.9, 0.62], [1.2, 0.73], [1.6, 0.92], [1.7, 1.0], [2.1, 1.05], [2.5, 1.23], [2.9, 1.43], [3.3, 1.26], [3.4, 1.19]], "other_bands'_tops_eV": ["1.50"], "moved_with_spin": false, "rise_in_the_cell's_pressure_from_start_to_top_GPa": 0.13, "estimated_change_at_a_relaxed_volume_eV": {"barrier": 0.01}}}, {"hop": 3, "cell": 2, "between_sites_of": "Ru", "no_barrier": "Beside this guest, a host atom (B) moved into the vacancy, so the guest doesn't make this hop.", "no_binding": "The vacancy didn't stay open beside this guest.", "substitution_energy_eV": {"r²SCAN": 0.08, "PBEsol": 0.15, "RPBE": 0.08}, "barrier_of_the_host's_own_atom_eV": {"r²SCAN": 0.37, "PBEsol": 0.34, "RPBE": 0.35}, "vacancy's_formation_energy_with_no_guest_eV": {"r²SCAN": 1.36, "PBEsol": 1.6, "RPBE": 1.32}, "in_r²SCAN": {"with_no_vacancy": {"distance_from_the_site_Å": 0.7, "neighbours": {"Ru": {"count": 6, "shortest_Å": 2.14, "mean_Å": 2.21}}, "charge_e": -0.06, "volume_Å³": 7.6, "moment_μB": 0.0}, "at_the_start": {"neighbours": {"B": {"count": 1, "shortest_Å": 1.96, "mean_Å": 1.96}, "Ru": {"count": 6, "shortest_Å": 2.12, "mean_Å": 2.26}}, "charge_e": -0.07, "volume_Å³": 7.6, "moment_μB": 0.0, "atoms_near": "B -1.86 -0.14 -0.63; Ru -1.06 -1.73 0.62; Ru 1.05 1.84 0.63; Ru -0.73 1.58 -1.40; Ru 1.69 0.26 -1.47; Ru 1.11 -0.63 1.94; Ru 1.16 -2.08 -0.50; Ru -1.94 1.91 0.88; B -0.09 0.12 -2.99; B -2.02 -1.92 -1.43; Ru -0.15 1.44 2.92; Ru 3.19 -0.57 0.50; B -2.16 0.82 2.71; Ru -3.31 -0.56 1.28"}}}, {"hop": 4, "cell": 3, "between_sites_of": "Ru", "no_binding": "The guest's places with and without the vacancy are 1.3 Å apart, so the difference between two sites might count as binding.", "doubts": ["At the start, the guest lies over 1 Å from its place in the hop of the host's own atom."], "barrier_eV": {"r²SCAN": 0.7, "PBEsol": 0.59, "RPBE": 0.65}, "end_over_start_eV": {"r²SCAN": 0.64, "PBEsol": 0.62, "RPBE": 0.62}, "barrier_of_the_host's_own_atom_eV": {"r²SCAN": 1.7, "PBEsol": 1.74, "RPBE": 1.56}, "vacancy's_formation_energy_with_no_guest_eV": {"r²SCAN": 1.11, "PBEsol": 1.45, "RPBE": 1.13}, "log10_of_the_hop's_rate_per_s": {"100 °C": {"r²SCAN": 3.5, "PBEsol": 5.0, "RPBE": 4.1, "spread": 1.5}, "400 °C": {"r²SCAN": 7.9, "PBEsol": 8.7, "RPBE": 8.3, "spread": 0.8}}, "in_r²SCAN": {"with_no_vacancy": {"distance_from_the_site_Å": 0.5, "neighbours": {"B": {"count": 3, "shortest_Å": 1.82, "mean_Å": 1.87}, "Ru": {"count": 5, "shortest_Å": 2.18, "mean_Å": 2.34}}, "charge_e": -0.05, "volume_Å³": 7.3, "moment_μB": 0.0}, "at_the_start": {"neighbours": {"B": {"count": 3, "shortest_Å": 1.77, "mean_Å": 1.86}, "Ru": {"count": 4, "shortest_Å": 2.15, "mean_Å": 2.2}}, "charge_e": -0.06, "volume_Å³": 7.3, "moment_μB": 0.0, "atoms_near": "B -0.48 1.15 -1.27; B 0.82 -0.40 1.62; B 1.21 0.61 -1.39; Ru -1.18 0.25 1.78; Ru 1.82 -1.15 -0.36; Ru -1.96 -0.55 -0.84; Ru -0.34 -2.06 0.84; B -1.16 -2.44 -1.25; Ru 1.01 2.77 -0.81; Ru 0.40 2.52 1.91; B 2.34 1.99 1.20; Ru 0.31 0.46 -3.34; B -0.99 2.97 -1.31; Ru 2.76 0.05 2.02; Ru 3.18 1.25 -0.55"}, "at_the_top": {"neighbours": {"B": {"count": 2, "shortest_Å": 1.85, "mean_Å": 1.89}, "Ru": {"count": 4, "shortest_Å": 2.07, "mean_Å": 2.17}}, "charge_e": -0.05, "volume_Å³": 8.0, "moment_μB": 0.0, "atoms_near": "B 0.27 -1.02 -1.52; B -0.28 0.92 -1.68; Ru 1.14 0.33 1.70; Ru 1.78 0.63 -1.04; Ru -0.57 -1.65 1.29; Ru 0.12 2.30 0.10; B -2.72 0.76 0.86; Ru -1.17 -2.63 -1.12; B -0.05 2.06 2.32; Ru -1.31 0.31 2.80; Ru -2.15 1.94 -1.24; B 2.06 -1.51 -1.88; Ru -1.43 -0.55 -2.78; B 3.07 -0.15 0.99; B 1.27 -2.61 2.03"}, "moving_most_across_the_top": "the guest", "at_the_end": {"neighbours": {"B": {"count": 2, "shortest_Å": 1.8, "mean_Å": 1.8}, "Ru": {"count": 4, "shortest_Å": 2.07, "mean_Å": 2.13}}, "charge_e": -0.11, "volume_Å³": 7.4, "moment_μB": 0.0}, "jump_Å": 2.52, "neighbours_left_behind": 5, "other_atoms_that_moved_over_1_Å": [], "band": [[0.0, 0.0], [0.1, 0.06], [0.1, 0.08], [0.4, 0.21], [1.0, 0.07], [1.3, 0.07], [1.8, 0.53], [2.2, 0.75], [2.4, 0.7], [2.5, 0.71], [2.5, 0.65]], "other_bands'_tops_eV": ["0.76"], "moved_with_spin": false, "rise_in_the_cell's_pressure_from_start_to_top_GPa": -0.34, "estimated_change_at_a_relaxed_volume_eV": {"barrier": -0.02}}, "notes_on_the_results": {"doubts": ["At the end, a host atom lies over 1 Å from its place in the hop of the host's own atom."]}}], "run_times": ["r²SCAN relaxations and elastic bands in our DFT code, for a hop into a vacancy, 4 runs (107 atoms): 33 to 49 s each on one H200.", "searches for lower electronic states, and single points in r²SCAN, PBEsol and RPBE, in our DFT code, 4 runs (107 atoms): 2,518 to 3,201 s each on 16 vCPUs (AMD EPYC, Intel Xeon).", "a search for paths on the learned potential PET-MAD-S 1.6, 4 runs (107 atoms): 653 to 846 s each on 4 vCPUs (AMD EPYC).", "r²SCAN relaxations and elastic bands in our DFT code, for a hop into a vacancy, 4 runs (107 atoms): 52 to 117 s each on one H100.", "searches for lower electronic states, and single points in r²SCAN, PBEsol and RPBE, in our DFT code, 9 runs (107 to 108 atoms): 31 to 94 s each on one H100.", "r²SCAN relaxations in our DFT code, of a guest on the host's site, 4 runs (108 atoms): 181 to 462 s each on 8 vCPUs (AMD EPYC 9755, Intel Xeon 6975P-C).", "r²SCAN relaxation of an element's crystal in our DFT code, 2 runs (2 to 12 atoms): 8 to 12 s each on 8 vCPUs (AMD EPYC).", "PBEsol relaxation of an element's crystal in our DFT code, 2 runs (2 to 12 atoms): 7 to 9 s each on 8 vCPUs (AMD EPYC).", "RPBE relaxation of an element's crystal in our DFT code, 2 runs (2 to 12 atoms): 7 to 8 s each on 8 vCPUs (AMD EPYC).", "searches for lower electronic states, and single points in r²SCAN, PBEsol and RPBE, in our DFT code, 2 runs (108 atoms): 33 to 41 s each on one H200."]}